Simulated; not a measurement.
{"formula": "Zr2NiAs2", "space_group": "P6_3/mmc", "property": "electric field gradients and quadrupole couplings", "method": {"name": "r²SCAN", "program": "our DFT code", "known_error": "In our tests on 74 crystals, 83 quadrupole couplings of various elements lay typically 10% from the measured ones, and within 25% four times in five, though small ones can be far off."}, "notes": ["The gradients are for atoms at rest. Vzz is the tensor's principal value of largest size. A coupling is the size of eQVzz/h, for the isotope's tabulated quadrupole moment Q (Stone, IAEA, INDC(NDS)-0833, 2021). A site's number counts its element's sites in the structure's order.", "The gradient at Ni is less sure than the known error says. In our repeats of gradients over 0.3 × 10²¹ V/m² that passed our other checks, our DFT code's and VASP's sizes differed by over a quarter at 17 of 48 sites of Ni and 12 of 44 of Ir, against 4% of all others."], "caution": "Some of these results are doubtful; see the notes after them.", "structure": {"cell": {"a": 3.906, "c": 13.255}, "sites": [["Zr", "4f", "1/3", "2/3", 0.6122], ["Ni", "2b", 0, 0, 0.25], ["As", "2a", 0, 0, 0], ["As", "2c", "1/3", "2/3", 0.25]], "relaxed_in": "r²SCAN", "starting_structure": "a calculated one from the Materials Project"}, "values": {"sites": {"Zr": {"Vzz_1e21_V_per_m2": -0.83, "asymmetry": 0.0, "isotope": "91Zr", "quadrupole_coupling_size_MHz": 3.51, "highest_NQR_line_MHz": 1.05}, "Ni": {"Vzz_1e21_V_per_m2": -1.79, "asymmetry": 0.0, "isotope": "61Ni", "quadrupole_coupling_size_MHz": 7.03, "highest_NQR_line_MHz": 3.51}, "As1": {"Vzz_1e21_V_per_m2": 3.4, "asymmetry": 0.0, "Vzz_axis": "along c", "isotope": "75As", "quadrupole_coupling_size_MHz": 25.6, "highest_NQR_line_MHz": 12.8}, "As2": {"Vzz_1e21_V_per_m2": 0.85, "asymmetry": 0.0, "Vzz_axis": "along c", "isotope": "75As", "quadrupole_coupling_size_MHz": 6.39, "highest_NQR_line_MHz": 3.2}}}, "ground_state": {"method": "r²SCAN", "program": "our DFT code", "energy_above_hull_meV_per_atom": 0, "magnetic_order": "none"}, "notes_on_the_results": {"notes": ["By Löwdin's projections, As1's p orbital along the axis of Vzz holds 1.27 electrons, and the two across it 1.31 each on average; As2's p orbital along the axis of Vzz holds 1.35 electrons, and the two across it 1.30 each on average. These counts move charge from anions to cations, so they compare only between sites with like neighbours, and to about 0.03 electron. So small an imbalance says little about the gradient.", "At Zr and Ni, a coarser mesh of k-points may change the gradient by up to a quarter, or by 0.04 × 10²¹ V/m² where it is small."]}, "run_times": {"this_property": ["Our DFT code, r²SCAN single point with electric field gradients (10 atoms, 3,087 k-points): 18 s on 16 vCPUs (Intel Xeon).", "Our DFT code, r²SCAN single point with electric field gradients (10 atoms, 1,280 k-points): 15 s on 4 vCPUs (AMD EPYC).", "Our DFT code, r²SCAN single point (10 atoms, 676 k-points): 17 s on 4 vCPUs (AMD EPYC).", "Together these used 6.9 vCPU-minutes."]}}